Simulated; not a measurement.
{"formula": "Cd3BeSe4", "space_group": "P-43m", "property": "Seebeck coefficient against doping and temperature", "of": {"carriers": "holes"}, "method": {"name": "Boltzmann equation at a constant relaxation time, on HSE06's bands with spin–orbit coupling, as our own script fitted them to its levels and r²SCAN's", "program": "The DFT code and BoltzTraP2 26.3.1", "known_error": "In our only tests with gaps over 1 eV in r²SCAN, on three oxides and TiCoSb, whose gaps reach 2.2 eV, it fell short of all 14 measured coefficients, typically by a third."}, "notes": ["BoltzTraP2 interpolated the bands from 80 k-points that symmetry leaves distinct, and misses further points near the edges by about 1 meV.", "Each mass is that of one parabolic band with as many holes and the same conductivity or Seebeck coefficient.", "While one sign of carrier conducts, the coefficient depends on how the relaxation time changes with energy, and not on its length. The second set of values has scattering in proportion to the density of states, which in doped crystals missed measurements by more, nearly always falling short, and sometimes had the wrong sign.", "Doping only moves the Fermi level in the static crystal's bands, which is crude at 10²¹ per cm³. Phonon drag and polarons are left out, and whether the crystal can be so doped or so heated isn't calculated.", "The remaining notes are on the crystal's structure and ground state.", "The gap in r²SCAN+rVV10 is typically 20 to 30% too narrow, by our tests."], "structure": {"cell": {"a": 5.855}, "sites": [["Cd", "3c", 0, 0.5, 0.5], ["Be", "1a", 0, 0, 0], ["Se", "4e", 0.2238, 0.2238, 0.2238]], "relaxed_in": "r²SCAN+rVV10", "starting_structure": "a calculated one from the Alexandria database"}, "values": {"net_doping_per_cm3": [1e+18, 1e+19, 1e+20, 1e+21], "seebeck_coefficient_microvolt_per_K": {"300 K": [578, 380, 191, 68], "600 K": [679, 482, 288, 133], "900 K": [746, 547, 352, 175]}, "seebeck_coefficient_with_scattering_by_density_of_states_microvolt_per_K": {"300 K": [530, 333, 150, 18], "600 K": [613, 416, 222, 58], "900 K": [668, 470, 274, 102]}, "conductivity_over_relaxation_time_1e18_per_ohm_m_s": {"300 K": [0.024, 0.24, 2.4, 23], "600 K": [0.023, 0.23, 2.3, 22], "900 K": [0.022, 0.22, 2.2, 21]}, "fermi_level_below_the_valence_band_top_eV": {"300 K": [-0.11, -0.05, 0.02, 0.18], "600 K": [-0.27, -0.15, -0.03, 0.15], "900 K": [-0.47, -0.29, -0.1, 0.12]}, "conductivity_mass_in_electron_masses": {"300 K": [1.2, 1.2, 1.2, 1.2], "600 K": [1.2, 1.2, 1.2, 1.3], "900 K": [1.3, 1.3, 1.3, 1.3]}, "seebeck_mass_in_electron_masses": {"300 K": [1.9, 1.9, 1.9, 2.3], "600 K": [2.1, 2.1, 2.1, 2.6], "900 K": [2.3, 2.4, 2.4, 2.6]}, "highest_power_factor_over_relaxation_time_1e10_W_per_m_K2_s": {"300 K": 11, "600 K": 40, "900 K": 65}, "doping_at_that_power_factor_per_cm3": {"300 K": 1e+21, "600 K": 1e+21, "900 K": 1e+21}, "seebeck_coefficient_at_that_power_factor_microvolt_per_K": {"300 K": 68, "600 K": 133, "900 K": 175}, "with_a_coefficient_of_at_least_100_microvolt_per_K": {"highest_power_factor_over_relaxation_time_1e10_W_per_m_K2_s": {"300 K": 9.8}, "doping_at_that_power_factor_per_cm3": {"300 K": 3e+20}, "seebeck_coefficient_at_that_power_factor_microvolt_per_K": {"300 K": 118}}, "gap_of_these_bands_eV": 1.99}, "ground_state": {"method": "r²SCAN+rVV10", "program": "dft", "energy_above_hull_meV_per_atom": 37, "magnetic_order": "none"}, "notes_on_the_results": {"notes": ["The bands are r²SCAN's, corrected by a fit to HSE06's own levels at 34 k-points. Near the edges the fit misses a point that is left out of it by about 2 meV, on average.", "The bands have a gap of 1.99 eV, against a gap of 1.56 eV in r²SCAN with spin–orbit coupling.", "Within 0.3 eV of their top, the valence bands have maxima at Γ (one valley, shared by 2 bands) and at M (3 valleys, 0.22 eV lower). Valleys with a barrier of under 15 meV between them count as one.", "The highest power factor is sought among the dopings of 10¹⁷ to 10²¹ per cm³ that give the coefficient the carriers' own sign, and leave the Fermi level within 0.5 eV of the gap. At 300, 600 and 900 K it is still rising at one of those limits. At 300 K its coefficient is under 100 μV/K in size, so the carriers' own conduction of heat would leave a poor thermoelectric."]}, "run_times": {"this_property": ["r²SCAN single point, 2 runs (8 atoms): 6 s (54 k-points) and 11 s (256 k-points) on 4 vCPUs (AMD EPYC).", "r²SCAN single point with band energies, 2 runs (8 atoms, 54 k-points): 7 s (bands at 6 k-points) and 8 s (bands at 19 k-points) on 4 vCPUs (AMD EPYC).", "r²SCAN+SOC single point with band energies, 3 runs (8 atoms, 54 k-points): from 10 s (bands at 19 k-points) to 23 s (bands at 69 k-points) on 16 vCPUs (AMD EPYC), summing to 43 s.", "r²SCAN+SOC single point with band energies, 2 runs (8 atoms, 54 k-points): 14 s (bands at 2 k-points) and 16 s (bands at 4 k-points) on 4 vCPUs (AMD EPYC).", "Gaussian-process model of a hybrid's correction to the bands, 3 runs: 1 s each on 4 vCPUs (AMD EPYC), summing to 3 s.", "HSE06+SOC single point with band energies, 2 runs (8 atoms, 3×3×3 k-mesh, light settings): 1.7 min (bands at 12 k-points) and 3.1 min (bands at 18 k-points) on 16 vCPUs (AMD EPYC).", "BoltzTraP2, band interpolation and Boltzmann transport (8 atoms, 12 bands, 80 irreducible k-points): 7 s on 4 vCPUs (AMD EPYC).", "BoltzTraP2, band interpolation and search for valleys (8 atoms, 12 bands, 80 irreducible k-points): 5 s on 4 vCPUs (AMD EPYC).", "Together these used 93 vCPU-minutes."]}}